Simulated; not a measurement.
{"formula": "Na4AgF5", "space_group": "Immm", "property": "point defect", "of": {"defect": "Mg on Na's site", "site": ["Na", "4i", 0, 0, 0.2043]}, "method": {"name": "r²SCAN supercell at one k-point, searched from several starting structures in PBEsol, corrected for its size, and set against HSE06's band edges", "program": "VASP 6.6.1, with our DFT code for the band edges and the permittivity, and pydefect 0.10.1 for the correction"}, "notes": ["Charges from +1 to −1 were calculated, in a supercell of 60 atoms whose images lie 9.8 Å apart. There, at one mean-value k-point, away from Γ, VASP relaxed twelve defect structures with PBEsol, and then, with r²SCAN, the best at each charge that the defect held. A relaxation stops, often at its first step in the second functional, once it is predicted to gain under 4 meV more in the first or 8 meV in the second, and that gain is counted. One that runs out of steps may have up to 50 meV left. The size correction (after Kumagai and Oba) uses a static permittivity of 5.4 to 6.7 by axis. Of two sites it is on the one that is lowest at a charge of +1, by 0.20 eV in PBEsol. Its other charges were started only there, and on another site its levels may differ.", "F₂ is taken as no richer than at 1000 K and 1 bar, and all else is at 0 K.", "The remaining notes are on the crystal's structure and ground state.", "r²SCAN puts Cu's and Ag's filled d levels too high, so such a compound's gap is typically 1 to 2 eV too narrow, and can close."], "caution": "Some of these results are doubtful; see the notes after them.", "values": {"host_band_gap_eV": 3.68, "stable_charges": [1, 0], "further_charges_may_be_stable": true, "transition_levels": [{"charges": "+1/0", "above_valence_band_eV": null, "below_conduction_band_eV": null}], "formation_energy_with_fermi_level_at_valence_band_top_eV": {"+1": 0.09, "0": null}, "formation_energy_with_fermi_level_in_mid_gap_eV": 1.93, "growth_for_these_energies": {"favours_the_defect": "most", "chemical_potentials_from_elements_at_0_K_eV": {"Mg": -7.8, "Na": -3.97}, "in_equilibrium_with": ["the phases into which the crystal would decompose, in its place", "solid NaF from the Materials Project", "solid NaAgF₂ (structure by analogy)", "solid NaAg₄F₄ from our own calculations", "solid NaMgF₃ from the Materials Project"]}, "unpaired_electrons": {"+1": 0, "0": 1}}, "structure": {"cell": {"a": 3.266, "b": 4.675, "c": 16.746}, "sites": [["Na", "4i", 0, 0, 0.2043], ["Na", "4i", 0, 0, 0.3977], ["Ag", "2a", 0, 0, 0], ["F", "2d", 0.5, 0, 0.5], ["F", "4j", 0.5, 0, 0.1116], ["F", "4j", 0.5, 0, 0.3012]], "relaxed_in": "r²SCAN", "starting_structure": "a calculated one, made by putting other elements into a structure from the Materials Project or the Crystallography Open Database and relaxing it with the learned potential PET-OMat"}, "ground_state": {"method": "r²SCAN", "program": "our DFT code", "energy_above_hull_meV_per_atom": 15, "magnetic_order": "none"}, "notes_on_the_results": {"notes": ["Aligned by the mean electrostatic potential, HSE06's valence-band top lies 1.03 eV below r²SCAN's, and its conduction-band bottom 0.46 eV above r²SCAN's, whose gap is 2.19 eV with the supercell's settings. Unless it is said below, a deep level stays put while those edges move, so its depth changes by that edge's shift.", "It isn't known whether the defect can turn negative.", "At a charge of +1, it has 6 F at 1.99 to 2.04 Å, where Na had 6 F at 2.25 to 2.34 Å. At a charge of 0 the defect has the localised electron. 35% of its orbital is on one Ag, with 21% in all on two more Ag nearby. The first Ag's 6 bonds to F, of 2.32 to 2.54 Å, lengthen by between 0.11 and 0.17 Å.", "These energies put the crystal 15 meV per atom above its competing phases of other formulas, which is within the functional's error, so it is taken as level with them, which narrows the chemical potentials' range or fixes them.", "The following capture's numbers are only for information, and aren't settled, since the energy of one of its two charges isn't. At a charge of 0 the defect can capture a hole from the valence-band top, which frees 2.68 eV. The atoms then move, by 3.9 amu^½ Å in mass-weighted distance, and give 1.13 eV to phonons, so the emission peaks at 1.54 eV. Of that relaxation, 0.55 eV is the correction for the cell's size, mostly for the ions' polarisation beyond it. The motion and its forces are only those within the cell. By the forces that set off that motion, the phonons' mean energy is 38 meV, and so the Huang–Rhys factor is 30. That makes the band 0.49 eV wide at half its height in the cold, and 0.62 eV at 300 K. The two states' parabolas cross 0.52 eV up, which is the classical barrier to capture without light. Any error in HSE06's gap passes into these energies.", "At a charge of −1 the extra electrons spread widely from each of the search's usual starting structures that settled in PBEsol, whose conduction band lies too low. So four distorted starting structures were relaxed again at a k-point where that band lies 0.51 eV higher. None gave a settled structure with those electrons localised in the gap. A DX centre isn't ruled out.", "At a charge of 0 the electron is loosely trapped. In our tests such ones came out up to 1.1 eV deeper than in HSE06, so that charge's energy and levels aren't settled.", "These numbers aren't settled, and are only for information. With the Fermi level at the valence-band top, the formation energy came out at 2.76 eV at a charge of 0. A localised carrier's energy is from an orbital of the distorted cell without it, and moves with its band edge from r²SCAN to HSE06. Counted from the valence-band top, the runs put the level (+1/0) at 2.68 eV.", "Only the nearest neighbours are listed, so longer bonds may be left out. HSE06 often makes so wide a gap too narrow, by a few tenths of an eV or, in the widest, by over 2 eV, so levels may lie further from one edge or both than is given, and one just inside the true gap may be missed. The edges' error also passes into the formation energies of charged states, and of those with a shallow or localised carrier."], "on_the_method": {"known_error": "Twenty donors' levels were 0.15 eV from measured ones on average, but the seven deeper than 0.1 eV were 0.4 off and the worst 1.4; formation energies were 0.5 eV off for Schottky and Frenkel pairs, nearly all in halides, and a like calculation of neutral oxygen vacancies was 0.8 eV off."}}, "run_times": {"this_property": ["Our DFT code, r²SCAN single point (10 atoms, 80 k-points): 6 s on 4 vCPUs (Intel Xeon).", "Our DFT code, HSE06 single point with band energies (10 atoms, 100 k-points, bands at 1 k-point): 17 s on 16 vCPUs (AMD EPYC).", "Our DFT code, r²SCAN single point with band energies (10 atoms, 200 k-points, bands at 4 k-points): 12 s on 4 vCPUs (Intel Xeon).", "Our DFT code, r²SCAN DFPT Γ-point phonons, permittivity and Born charges with their ground state (10 atoms, 80 k-points, further k-points of its own for the field's response): 33 s on 16 vCPUs (Intel Xeon).", "pydefect, finite-size charge corrections, 14 runs: 2 to 3 s each on 4 vCPUs (AMD EPYC), summing to 29 s.", "Its runs, timed or not, include those on the perfect crystal, and any on an element, but not those behind its hull of competing phases."]}}